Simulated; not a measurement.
{"formula": "MgRhP", "space_group": "P-62m", "property": "electric field gradients and quadrupole couplings", "method": {"name": "r²SCAN", "program": "dft", "known_error": "In our tests on 74 crystals, 83 quadrupole couplings of various elements lay typically 10% from the measured ones, and within 25% four times in five, though small ones can be far off."}, "notes": ["The gradients are for atoms at rest. Vzz is the tensor's principal value of largest size. A coupling is the size of eQVzz/h, for the isotope's tabulated quadrupole moment Q (Stone, IAEA, INDC(NDS)-0833, 2021). A site's number counts its element's sites in the structure's order."], "caution": "Some of these results are doubtful; see the notes after them.", "structure": {"cell": {"a": 6.381, "c": 3.711}, "sites": [["Mg", "3f", 0.4166, 0, 0], ["Rh", "3g", 0.7554, 0, 0.5], ["P", "1a", 0, 0, 0], ["P", "2d", "1/3", "2/3", 0.5]], "relaxed_in": "r²SCAN", "starting_structure": "a calculated one from the Alexandria database"}, "values": {"sites": {"Mg": {"Vzz_1e21_V_per_m2": 0.37, "asymmetry": 0.34, "Vzz_axis": "at right angles to c", "isotope": "25Mg", "quadrupole_coupling_size_MHz": 1.79, "highest_NQR_line_MHz": 0.525}, "Rh": {"Vzz_1e21_V_per_m2": -2.47, "asymmetry": 0.42}, "P1": {"Vzz_1e21_V_per_m2": -2.0, "asymmetry": 0.0}, "P2": {"Vzz_1e21_V_per_m2": -4.96, "asymmetry": 0.0}}}, "ground_state": {"method": "r²SCAN", "program": "dft", "energy_above_hull_meV_per_atom": 26, "magnetic_order": "none"}, "notes_on_the_results": {"notes": ["At Rh, P1 and P2, a coarser mesh of k-points may change the gradient by up to a quarter, or by 0.04 × 10²¹ V/m² where it is small.", "The remaining notes are on the crystal's structure and ground state.", "Learned potentials relaxed some other structures of this formula and put them higher, and DFT didn't calculate them, so one may still be lower."]}, "run_times": {"this_property": ["r²SCAN single point with electric field gradients (9 atoms, 3,718 k-points): 19 s on 16 vCPUs (AMD EPYC).", "r²SCAN single point with electric field gradients (9 atoms, 1,700 k-points): 34 s on 4 vCPUs (AMD EPYC).", "Together these used 7.3 vCPU-minutes."]}}